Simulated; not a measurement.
{"formula": "B6O", "space_group": "R-3m", "property": "the elastic constants, and the bulk, shear and Young's moduli", "method": {"name": "small strains, starting from the crystal as relaxed in LAK", "program": "VASP 6.6.1", "run_in": "LAK", "as_run": ["VASP strained the relaxed crystal, in LAK."], "in_general": "The cell is strained slightly along each independent direction, its atoms are relaxed, and the elastic constants are read from the stresses, in the ground state's own method and magnetic order. The moduli are Hill's means for a dense polycrystal at 0 K. They say how a perfect crystal gives at first, and nothing of when it yields or breaks. Our DFT code, VASP or ABINIT gives the forces and stresses, and our own scripts fit the constants to them. Outside our DFT code they also relax the atoms, and they correct VASP's stress for its cutoff."}, "notes": ["VASP strained the relaxed crystal, in LAK."], "structure": {"cell": {"a": 5.392, "c": 12.332}, "sites": [["B", "18h", 0.1103, 0.8897, 0.3875], ["B", "18h", 0.1585, 0.8415, 0.1405], ["O", "6c", 0, 0, 0.1222]], "relaxed_in": "LAK", "starting_structure": "a measured one from the Crystallography Open Database"}, "values": {"bulk_modulus_in_GPa": 234, "shear_modulus_in_GPa": 228, "Young's_modulus_in_GPa": 516}, "notes_on_the_results": {"notes": ["Elastic constants in GPa (atoms relaxed under strains of about 1%, x along a and y in the plane of a and b): C₁₁ = 624, C₁₂ = 113, C₁₃ = 42.6, C₃₃ = 489, C₄₄ = 194, C₁₄ = 23.9.", "A polycrystal, by Hill's mean: bulk modulus 234 GPa, shear modulus 228 GPa, Young's modulus 516 GPa, Poisson's ratio 0.13."]}, "run_times": {"this_calculation": ["The learned potential PET-OMat, finite-difference Hessian to precondition DFT's relaxation, 4 runs (14 atoms): 9 to 13 s each on 4 vCPUs (Intel Xeon), summing to 42 s.", "VASP, LAK relaxation in a fixed cell for the elastic constants, 4 runs (14 atoms, 243 k-points, 3 steps): 97 s to 1.9 min each on 16 vCPUs, summing to 6.9 min.", "Together these used 1.9 vCPU-hours."]}}